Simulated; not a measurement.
{"formula": "SOBr2", "space_group": "Pca2_1", "property": "effective masses", "method": {"name": "r²SCAN+rVV10 without spin–orbit coupling or phonons, as the bare bands' conductivity masses, averaged over each edge's carriers at 300 K", "program": "The DFT code and BoltzTraP2 26.3.1"}, "notes": ["A carrier's mass is the harmonic mean over directions.", "The distance to the next band is the least at one k-point, among the states within 0.1 eV of the edge.", "Coordinates of k are in the reciprocal axes of the conventional cell.", "The remaining notes are on the crystal's structure and ground state.", "In a crystal of molecules, the gap in r²SCAN+rVV10 was typically 35 to 45% narrower than by G₀W₀ in our tests."], "structure": {"cell": {"a": 11.585, "b": 3.981, "c": 17.944}, "sites": [["S", "4a", 0.0138, 0.1114, 0], ["S", "4a", 0.2381, 0.6131, 0.1636], ["Br", "4a", 0.0543, 0.9771, 0.8802], ["Br", "4a", 0.0852, 0.8666, 0.6841], ["Br", "4a", 0.1628, 0.6331, 0.4815], ["Br", "4a", 0.1939, 0.4853, 0.283], ["O", "4a", 0.0942, 0.3723, 0.0218], ["O", "4a", 0.1589, 0.8747, 0.1406]], "relaxed_in": "r²SCAN+rVV10", "starting_structure": "a calculated one from the Materials Project"}, "values": {"electron_mass_mₑ": 5.1, "electron_masses_by_direction_mₑ": {"along b": 4.5, "along a": 5.2, "along c": 5.8}, "electron_density_of_states_mass_mₑ": 6.2, "effective_density_of_conduction_states_at_300_K_per_cm3": 3.9e+20, "conduction_bottom_at": "near k = (0.39, 0, 0)", "distance_to_the_next_conduction_band_eV": 0.0, "hole_mass_mₑ": 8.1, "hole_masses_by_direction_mₑ": {"along b": 5.4, "along c": 7.8, "along a": 17}, "hole_density_of_states_mass_mₑ": 7.8, "effective_density_of_valence_states_at_300_K_per_cm3": 5.5e+20, "valence_top_at": "Γ", "distance_to_the_next_valence_band_eV": 0.0}, "ground_state": {"method": "r²SCAN+rVV10", "program": "dft", "energy_above_hull_meV_per_atom": 0, "magnetic_order": "none"}, "notes_on_the_results": {"notes": ["The remaining notes are on the crystal's structure and ground state.", "An estimate puts this formula's other structure higher. It rests on a stored DFT result in the DFT code's r²SCAN+D4, shifted by a fit to the scale of the DFT code's r²SCAN+rVV10. Only the shift depends on a structure that a learned potential relaxed."], "on_the_method": {"known_error": "We have no test on crystals of molecules or on bands as narrow as its electrons' and holes', whose masses depend strongly on the functional, and whose real carriers often hop as small polarons."}}, "run_times": {"this_property": ["r²SCAN+rVV10 single point with band energies, 5 runs (32 atoms, 12 k-points): from 20 s (bands at 22 k-points) to 5.2 min (bands at 320 k-points) on 16 vCPUs (Intel Xeon), summing to 15 min.", "r²SCAN+rVV10 single point with band energies (32 atoms, 12 k-points, bands at 1 k-point): 53 s on 4 vCPUs (Intel Xeon).", "BoltzTraP2, band interpolation and Boltzmann transport (32 atoms, 22 bands, 261 irreducible k-points): 6 s on 4 vCPUs (AMD EPYC).", "Together these used 4.1 vCPU-hours."]}}